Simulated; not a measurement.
{"material": "amorphous SiO₂/largely crystalline HfO₂ with an oxide layer of 75% Te and 25% Zr", "family": "dipole layers between amorphous silica and largely crystalline hafnia", "design": {"dopant": "Te", "codopant": "Zr", "share": 25}, "added_cations_1e14_per_cm2": {"Te": 5.44, "Zr": 1.81}, "method": "Learned potentials made this structure. NEP89 quenched the two films, and PET-MAD relaxed them, and then, with every mass set to 25 u, melted the middle of the stack at 5000 K, held it at 3200 K for 4.5 ps, cooled it to 1400 K in 9 ps and then to 100 K, and relaxed it. r²SCAN at 500 eV (PAW, Γ point, dipole correction) then relaxed it for up to 12 steps, towards 0.12 eV/Å. Atoms tagged 0 stayed where the potentials put them, and those tagged 2 moved as one body. The undoped stacks' and crystalline oxides' values were calculated beforehand in the DFT code, with the same PAW files. A threshold shift is the vacuum step of a blank, which is the same stack with a layer of HfO₂, less this stack's.", "check_against_measurements": "This method missed its check: for six elements, differences between mean shifts were 0.32 V off, where 0.25 was allowed and predicting no change gives 0.44. That supports a large change's direction, and not its size. The other quantities are unchecked. No measured shift was compared for Te. No measured shift was compared for Zr.", "limits": "There is no silicon channel, gate metal or fixed charge, and the layer was put at the interface by hand. The potentials have no explicit long-range electrostatics. PET-MAD's energies favour large dipoles more than r²SCAN's do, so it probably exaggerates differences between layers. The slab's free faces can set its gap. The melt's height is fixed by an assumed volume for each oxide, which the added thickness mostly repeats.", "note": "This is one small glass. Its step scatters from glass to glass by 0.6 to 1.2 V, depending on the layer, so only the mean of many is a prediction. A state's shares are as the DFT code divides it among the atoms, and another division would give other shares.", "zero_of_the_shifts": "The blank only adds HfO₂ to HfO₂, which should shift nothing, yet its vacuum step lies 0.26 ± 0.05 V from that of the stack with no layer, for an unknown cause. So the zero of these shifts is unsure by about that much, and those from the blank were mostly more negative than the measured ones.", "threshold_shift_of_all_cells_V": {"mean": -0.697, "standard_error": 0.067, "cells": 126, "mean_from_the_stack_with_no_layer": -0.439}, "r2SCAN": {"vacuum_step_hafnia_less_silica_eV": -1.371, "slab_gap_eV": 3.296, "highest_filled_state_shares": {"Si": 0.02, "O": 0.85, "Hf": 0.01, "Te": 0.12, "Zr": 0.0}, "lowest_empty_state_shares": {"Si": 0.01, "O": 0.43, "Hf": 0.01, "Te": 0.53, "Zr": 0.02}, "threshold_shift_V": -0.407, "largest_force_left_eV_per_angstrom": 0.103, "dopants": {"Te": {"effective_coordination_number": 3.49, "oxygen_bond_angstrom": 1.935, "share_of_its_oxygens_on_Si": 0.35, "share_of_its_oxygens_on_Hf": 0.35}, "Zr": {"effective_coordination_number": 5.11, "oxygen_bond_angstrom": 2.09, "share_of_its_oxygens_on_Si": 0.2, "share_of_its_oxygens_on_Hf": 0.4}}, "Si_O_Si_bridges": 41, "oxygens_on_one_Si": 14, "O_O_bonds": 0}, "structure_from_the_learned_potentials": {"cell_angstrom": [10.5, 10.5, 30.0], "elements": "Si O O Si O O O O O O O O O O Si O O O O Si O Si O Si O O O Si O O Si O Si Si O O O O O Si O O Si Si Si Si Si O O O O O O Si Si O O O Si Si Si Si O O O O O O Si Si O O O O O Hf O O Hf Hf O O O Hf Hf O Hf O Hf O O Hf O O O O O O O O O O Hf Hf O Hf O Hf Hf Hf O O Hf O O O O O O O O Hf O O O O O O Hf O O Hf O Hf Hf O Hf O Hf Hf Hf O O O O O O Te O O Zr Te O Te O O O O Te O O Te O O Te O O Zr", "tags": "011000001100101101111111010100100110011011101011111001101100001100000110122221121212221222111222221221211121111121112211121121211222111122212122111111111111111111111111", "positions_angstrom": [[5.218, 5.362, 8.039], [1.622, 6.252, 10.305], [8.143, 3.848, 9.28], [4.324, 3.213, 6.15], [1.137, 1.319, 5.966], [6.629, 0.207, 6.168], [0.399, 10.289, 8.12], [4.559, 6.758, 7.48], [2.691, 3.957, 10.144], [7.926, 7.192, 13.993], [2.836, 3.386, 5.508], [2.194, 7.564, 6.696], [0.499, 8.469, 10.3], [7.838, 1.337, 8.286], [1.629, 2.96, 9.428], [9.573, 6.021, 10.108], [4.456, 1.588, 6.279], [8.754, 9.231, 9.235], [6.015, 6.77, 12.069], [4.658, 2.026, 16.998], [5.392, 5.534, 9.649], [4.653, 9.598, 9.398], [4.019, 10.309, 10.682], [7.347, 1.857, 16.084], [0.028, 6.51, 5.548], [8.026, 8.09, 11.382], [10.154, 7.907, 7.701], [0.25, 6.929, 10.803], [5.563, 3.87, 5.274], [4.366, 4.037, 7.573], [3.025, 0.966, 11.271], [4.326, 9.26, 6.327], [7.028, 4.199, 5.976], [9.508, 4.701, 9.128], [0.167, 7.057, 12.398], [3.38, 8.829, 8.692], [7.637, 2.713, 6.184], [6.622, 9.188, 13.346], [8.775, 8.078, 16.642], [1.472, 2.885, 6.245], [5.773, 4.197, 11.897], [5.975, 8.611, 9.625], [7.128, 7.746, 12.72], [0.607, 7.782, 6.378], [2.374, 5.142, 11.181], [0.201, 0.11, 6.499], [7.473, 9.024, 10.176], [2.333, 0.379, 12.574], [10.383, 1.344, 13.167], [9.424, 9.768, 14.41], [5.414, 9.437, 19.013], [1.792, 2.91, 7.836], [9.182, 0.542, 6.187], [5.275, 5.602, 11.276], [7.687, 2.32, 9.581], [9.522, 5.233, 7.597], [6.132, 2.389, 10.053], [1.943, 1.532, 10.154], [10.381, 8.952, 8.933], [7.81, 1.194, 6.684], [5.103, 0.162, 6.72], [3.623, 8.076, 7.267], [0.164, 3.652, 9.61], [4.009, 2.203, 11.684], [5.194, 0.178, 8.328], [0.514, 9.245, 5.663], [6.644, 5.122, 7.271], [0.252, 3.848, 5.771], [9.777, 5.136, 6.01], [5.535, 2.651, 11.538], [1.457, 4.695, 12.465], [8.309, 4.967, 5.288], [0.273, 10.051, 20.998], [5.483, 8.361, 22.901], [5.484, 5.642, 22.717], [1.986, 6.897, 24.299], [1.985, 5.643, 22.717], [1.306, 0.585, 15.159], [9.044, 5.777, 20.553], [5.481, 1.641, 24.29], [7.133, 9.615, 21.055], [3.731, 0.348, 24.655], [3.784, 9.699, 21.134], [7.232, 9.479, 23.187], [0.233, 4.234, 23.204], [1.98, 3.116, 22.908], [3.839, 8.148, 18.373], [7.23, 2.789, 24.724], [8.98, 1.642, 24.293], [8.983, 3.12, 22.912], [8.426, 2.518, 15.057], [3.66, 3.218, 19.343], [7.098, 1.529, 20.494], [7.232, 8.043, 24.721], [1.976, 0.393, 22.704], [8.987, 5.648, 22.723], [8.98, 0.394, 22.704], [1.985, 8.364, 22.9], [9.527, 1.976, 19.843], [0.231, 2.788, 24.726], [5.481, 0.391, 22.703], [5.617, 4.05, 19.215], [3.733, 4.231, 23.197], [2.171, 0.291, 20.586], [0.186, 4.379, 21.049], [5.64, 5.554, 20.588], [3.734, 8.045, 24.719], [1.799, 5.819, 20.616], [7.466, 3.07, 19.293], [0.271, 3.21, 18.9], [7.206, 6.885, 21.021], [3.755, 4.659, 20.986], [5.484, 6.895, 24.3], [9.068, 4.376, 18.946], [5.461, 6.904, 19.087], [1.827, 1.749, 19.154], [7.23, 0.347, 24.66], [3.736, 5.6, 24.672], [2.914, 9.016, 16.539], [1.285, 6.548, 14.828], [5.844, 2.51, 16.012], [3.734, 9.48, 23.183], [7.339, 4.377, 21.036], [1.917, 4.423, 19.098], [7.234, 5.6, 24.677], [3.852, 0.767, 16.377], [8.984, 8.366, 22.909], [0.165, 6.932, 20.534], [8.902, 0.294, 20.603], [5.483, 3.116, 22.905], [0.241, 5.601, 24.68], [1.98, 1.641, 24.291], [3.774, 1.741, 20.762], [5.352, 0.432, 20.417], [7.015, 8.192, 19.541], [7.835, 2.193, 17.586], [0.235, 9.482, 23.185], [0.228, 0.347, 24.66], [8.986, 6.898, 24.305], [7.78, 8.962, 15.167], [7.233, 4.234, 23.202], [8.535, 6.97, 18.913], [3.731, 2.789, 24.721], [0.238, 8.044, 24.719], [3.58, 3.186, 17.3], [8.604, 1.932, 10.912], [0.692, 3.955, 14.785], [7.916, 0.784, 12.328], [6.376, 1.822, 12.689], [0.172, 9.945, 17.393], [1.833, 0.448, 17.27], [4.27, 9.364, 15.223], [3.733, 5.77, 11.737], [0.135, 5.49, 13.668], [3.329, 6.494, 17.071], [3.821, 7.534, 14.405], [5.66, 8.601, 16.208], [2.556, 9.788, 18.855], [0.69, 10.152, 13.562], [7.039, 10.448, 10.853], [0.448, 2.274, 17.086], [9.953, 8.257, 18.076], [8.716, 9.459, 19.045], [5.078, 1.633, 18.565], [3.143, 6.011, 15.302], [7.218, 0.294, 15.773], [2.893, 7.212, 19.779], [10.392, 2.241, 15.116]]}, "structure_after_r2SCAN": {"cell_angstrom": [10.5, 10.5, 30.0], "elements": "Si O O Si O O O O O O O O O O Si O O O O Si O Si O Si O O O Si O O Si O Si Si O O O O O Si O O Si Si Si Si Si O O O O O O Si Si O O O Si Si Si Si O O O O O O Si Si O O O O O Hf O O Hf Hf O O O Hf Hf O Hf O Hf O O Hf O O O O O O O O O O Hf Hf O Hf O Hf Hf Hf O O Hf O O O O O O O O Hf O O O O O O Hf O O Hf O Hf Hf O Hf O Hf Hf Hf O O O O O O Te O O Zr Te O Te O O O O Te O O Te O O Te O O Zr", "tags": "011000001100101101111111010100100110011011101011111001101100001100000110122221121212221222111222221221211121111121112211121121211222111122212122111111111111111111111111", "positions_angstrom": [[5.218, 5.362, 8.039], [1.679, 6.241, 10.33], [8.17, 3.814, 9.312], [4.324, 3.213, 6.15], [1.137, 1.319, 5.966], [6.629, 0.207, 6.168], [0.399, 10.289, 8.12], [4.559, 6.758, 7.48], [2.726, 3.935, 10.085], [7.997, 6.907, 13.814], [2.836, 3.386, 5.508], [2.194, 7.564, 6.696], [0.472, 8.433, 10.308], [7.838, 1.337, 8.286], [1.647, 2.928, 9.424], [9.626, 5.977, 10.101], [4.456, 1.588, 6.279], [8.759, 9.26, 9.206], [5.985, 6.766, 11.978], [4.874, 1.278, 17.056], [5.376, 5.487, 9.646], [4.665, 9.588, 9.389], [4.066, 10.308, 10.682], [7.539, 1.444, 16.1], [0.028, 6.51, 5.548], [8.066, 7.961, 11.257], [10.154, 7.907, 7.701], [0.284, 6.883, 10.824], [5.563, 3.87, 5.274], [4.366, 4.037, 7.573], [3.074, 0.965, 11.282], [4.326, 9.26, 6.327], [7.028, 4.199, 5.976], [9.531, 4.669, 9.125], [0.217, 6.92, 12.425], [3.38, 8.829, 8.692], [7.637, 2.713, 6.184], [6.818, 9.034, 13.31], [8.998, 7.577, 16.543], [1.472, 2.885, 6.245], [5.867, 4.159, 11.901], [5.983, 8.591, 9.566], [7.207, 7.599, 12.61], [0.607, 7.782, 6.378], [2.396, 5.073, 11.162], [0.201, 0.11, 6.499], [7.482, 8.969, 10.13], [2.401, 0.39, 12.591], [10.466, 1.06, 13.298], [9.697, 9.295, 14.352], [5.536, 8.74, 18.974], [1.792, 2.91, 7.836], [9.182, 0.542, 6.187], [5.283, 5.53, 11.272], [7.728, 2.28, 9.607], [9.522, 5.233, 7.597], [6.177, 2.327, 10.083], [1.981, 1.514, 10.164], [10.381, 8.952, 8.933], [7.81, 1.194, 6.684], [5.103, 0.162, 6.72], [3.623, 8.076, 7.267], [0.177, 3.607, 9.607], [4.059, 2.206, 11.693], [5.194, 0.178, 8.328], [0.514, 9.245, 5.663], [6.644, 5.122, 7.271], [0.252, 3.848, 5.771], [9.777, 5.136, 6.01], [5.598, 2.609, 11.566], [1.452, 4.532, 12.395], [8.309, 4.967, 5.288], [0.363, 9.314, 20.97], [5.583, 7.607, 22.892], [5.584, 4.888, 22.707], [2.086, 6.143, 24.289], [2.085, 4.889, 22.707], [1.491, 0.259, 15.205], [9.128, 5.101, 20.529], [5.581, 0.887, 24.281], [7.249, 8.862, 21.028], [3.831, -0.406, 24.645], [3.885, 8.951, 21.118], [7.332, 8.725, 23.178], [0.333, 3.48, 23.195], [2.08, 2.362, 22.899], [3.921, 7.486, 18.375], [7.33, 2.035, 24.715], [9.08, 0.887, 24.283], [9.083, 2.366, 22.902], [8.592, 2.282, 15.182], [3.729, 2.489, 19.391], [7.188, 0.802, 20.577], [7.332, 7.289, 24.711], [2.076, -0.361, 22.694], [9.087, 4.894, 22.713], [9.08, -0.36, 22.694], [2.085, 7.609, 22.891], [9.563, 1.297, 19.887], [0.331, 2.034, 24.716], [5.581, -0.364, 22.693], [5.663, 3.368, 19.206], [3.833, 3.477, 23.188], [2.258, -0.452, 20.568], [0.297, 3.642, 21.023], [5.721, 4.855, 20.574], [3.834, 7.291, 24.71], [1.91, 5.121, 20.617], [7.512, 2.334, 19.346], [0.326, 2.573, 19.006], [7.319, 6.163, 20.96], [3.845, 3.94, 20.998], [5.584, 6.141, 24.29], [9.099, 3.706, 18.986], [5.542, 6.222, 19.088], [1.834, 1.082, 19.265], [7.33, -0.407, 24.65], [3.836, 4.846, 24.662], [3.141, 8.326, 16.486], [1.573, 6.287, 14.753], [5.984, 2.007, 16.133], [3.834, 8.726, 23.174], [7.403, 3.663, 21.04], [2.044, 3.734, 19.107], [7.334, 4.846, 24.668], [4.179, -0.001, 16.363], [9.084, 7.612, 22.9], [0.264, 6.2, 20.577], [8.994, -0.406, 20.607], [5.583, 2.362, 22.896], [0.341, 4.847, 24.671], [2.08, 0.887, 24.282], [3.882, 0.997, 20.745], [5.466, -0.32, 20.426], [7.132, 7.482, 19.48], [8.019, 1.56, 17.63], [0.335, 8.728, 23.176], [0.328, -0.407, 24.651], [9.086, 6.144, 24.296], [7.993, 8.566, 15.094], [7.333, 3.48, 23.193], [8.709, 6.359, 18.854], [3.831, 2.035, 24.711], [0.338, 7.29, 24.709], [3.548, 2.175, 17.366], [8.629, 1.816, 10.924], [0.812, 3.744, 14.796], [7.936, 0.664, 12.337], [6.444, 1.758, 12.704], [0.38, 9.442, 17.419], [2.006, -0.012, 17.26], [4.479, 8.746, 15.193], [3.753, 5.631, 11.777], [0.266, 5.332, 13.697], [3.462, 5.811, 17.086], [4.274, 6.792, 14.51], [6.007, 8.159, 16.073], [2.755, 9.217, 18.789], [0.878, 9.904, 13.568], [7.04, 10.343, 10.896], [0.588, 1.813, 17.128], [10.088, 7.738, 18.026], [8.794, 8.865, 18.961], [5.358, 0.949, 18.607], [3.292, 5.424, 15.293], [7.486, -0.065, 15.601], [2.945, 6.546, 19.76], [10.565, 1.997, 15.17]]}, "run_times": ["melt and quench of 2 cells with the learned potential PET-MAD, 64 runs (168 atoms): 2,189 to 7,628 s each on 4 vCPUs (AMD EPYC, Intel Xeon).", "r²SCAN relaxation, 128 runs (168 atoms): 124 to 956 s each on 16 vCPUs (AMD EPYC, Intel Xeon).", "HSE06 single point, 3 runs (168 atoms): 392 to 545 s each on 16 vCPUs (AMD EPYC)."]}